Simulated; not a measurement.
{"formula": "Cr3Sn2Se6", "space_group": "C2/m", "property": "band gap", "method": {"name": "HSE06, without phonons or spin–orbit coupling", "program": "dft", "known_error": "In our tests HSE06 left no gap in two magnets that are measured to have one of about 1 eV or more."}, "notes": ["The calculation keeps the crystal's symmetry, so it could miss a gap that needs orbitals or charges to order, or atoms to pair.", "The remaining notes are on the crystal's structure and ground state.", "Without a U, r²SCAN can turn an insulating sulfide or selenide with moments into a metal, as r²SCAN did GaV₄S₈ in our tests, though most such metals had no gap in HSE06 either.", "r²SCAN can give a metal moments that are too large, or that the real one lacks, and can choose the wrong order."], "values": {"band_gap_eV": 0.0}, "structure": {"cell": {"a": 6.627, "b": 11.487, "c": 7.085, "beta": 108.57}, "sites": [["Cr", "2a", 0, 0, 0], ["Cr", "4g", 0, 0.3316, 0], ["Sn", "4h", 0, 0.1677, 0.5], ["Se", "4i", 0.2632, 0, 0.8005], ["Se", "8j", 0.2359, 0.1693, 0.2101]], "relaxed_in": "r²SCAN", "starting_structure": "a calculated one from the Alexandria database"}, "ground_state": {"method": "r²SCAN", "program": "dft", "energy_above_hull_meV_per_atom": 70, "band_gap_eV": 0.0, "band_gap_with_spin_orbit_eV": 0.0, "magnetic_order": "ferromagnetic"}, "notes_on_the_results": {"notes": ["Neither spin has a gap at the Fermi level in HSE06."]}, "run_times": {"this_property": ["HSE06 single point with band energies, 2 runs (11 atoms, 4×4×4 k-mesh, bands at 11 k-points, spin-polarised): 48 s to 1.7 min each on 16 vCPUs.", "PBEsol+U single point, 6 runs (11 atoms, 12 k-points, spin-polarised): 10 to 12 s each on 4 vCPUs (Intel Xeon), summing to 65 s.", "PBEsol+U search for the lowest filling of the orbitals (11 atoms, 12 k-points, spin-polarised, light settings): 2.3 min on 4 vCPUs (Intel Xeon).", "Together these used 53 vCPU-minutes."]}}